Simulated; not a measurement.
{"formula": "TaBSe", "space_group": "R-3m", "property": "band gap", "method": {"name": "HSE06, without phonons or spin–orbit coupling, but for the values that name the coupling", "program": "dft", "known_error": "In our tests HSE06 closed several narrow gaps, of up to 0.3 eV, and an optical one of 0.75 eV. A zero can also be false where the real crystal has a lower symmetry."}, "notes": ["The calculation keeps the crystal's symmetry, so it could miss a gap that needs orbitals or charges to order, or atoms to pair."], "values": {"band_gap_eV": 0.0, "band_gap_with_spin_orbit_eV": 0.0}, "structure": {"cell": {"a": 3.246, "c": 29.65}, "sites": [["Ta", "6c", 0, 0, 0.0521], ["B", "6c", 0, 0, 0.3338], ["Se", "6c", 0, 0, 0.2215]], "relaxed_in": "r²SCAN+rVV10", "starting_structure": "a calculated one from the Alexandria database"}, "ground_state": {"method": "r²SCAN+rVV10", "program": "dft", "energy_above_hull_meV_per_atom": 0, "band_gap_eV": 0.0, "band_gap_with_spin_orbit_eV": 0.0, "magnetic_order": "none"}, "notes_on_the_results": {"notes": ["When HSE06 is made self-consistent with spin–orbit coupling, there is still no gap."]}, "run_times": {"this_property": ["HSE06 single point with band energies (6 atoms, 169 k-points, bands at 7 k-points): 90 s on 16 vCPUs (AMD EPYC).", "HSE06 single point (6 atoms, 169 k-points): 22 s on 16 vCPUs (AMD EPYC).", "r²SCAN+SOC single point with band energies (6 atoms, 432 k-points, with a search for the band edges over many further k-points): 11 s on 16 vCPUs (AMD EPYC).", "HSE06+SOC single point with band energies (6 atoms, 169 k-points, bands at 2 k-points): 2.4 min on 16 vCPUs (AMD EPYC).", "r²SCAN single point, 2 runs (6 atoms): 5 s (98 k-points) and 14 s (1,024 k-points) on 4 vCPUs (AMD EPYC).", "r²SCAN single point with band energies (6 atoms, 675 k-points, bands at 276 k-points): 22 s on 4 vCPUs (AMD EPYC).", "Together these used 74 vCPU-minutes."]}}